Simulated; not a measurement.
{"formula": "P2O3", "space_group": "P2_1/c", "property": "spin–orbit splittings at the band edges", "method": {"name": "r²SCAN with spin–orbit coupling", "program": "dft", "known_error": "In our tests on 11 semiconductors with no atom heavier than tellurium, r²SCAN's split-off energies were typically 5% under the measured ones (in Carrier and Wei, arXiv:cond-mat/0403409), while its gaps are usually too narrow, and its spin splittings have had only one test against measurement (Sakano et al., arXiv:1205.3005)."}, "notes": ["The bands, and so the gap, were made self-consistent with spin–orbit coupling, with no atom moved.", "The crystal has an inversion, which with time reversal keeps every level twofold, so no band's spins are split.", "Coordinates of k are in the reciprocal axes of the conventional cell.", "The remaining notes are on the crystal's structure and ground state.", "The gap in r²SCAN+rVV10 is typically 20 to 30% too narrow, by our tests."], "structure": {"cell": {"a": 7.498, "b": 4.388, "c": 9.955, "beta": 116.11}, "sites": [["P", "4e", 0.017, 0.2131, 0.8609], ["P", "4e", 0.3947, 0.5438, 0.2886], ["O", "4e", 0.0904, 0.0028, 0.2922], ["O", "4e", 0.1889, 0.6554, 0.1433], ["O", "4e", 0.4723, 0.1511, 0.6823]], "relaxed_in": "r²SCAN+rVV10", "starting_structure": "a guess, made by putting other elements into another crystal's structure, and relaxing or resizing it with learned potentials"}, "values": {"r²SCAN_gap_without_the_coupling_eV": 3.84, "r²SCAN_gap_with_the_coupling_eV": 3.84, "valence_top_at": "zone-boundary point k = (0.5, 0, 0)", "conduction_bottom_at": "near k = (0.33, 0, −0.5)", "valence_spin_splitting_meV": 0, "valence_spin_splitting_coefficient_α_eV_Å": 0, "conduction_spin_splitting_meV": 0, "conduction_spin_splitting_coefficient_α_eV_Å": 0}, "ground_state": {"method": "r²SCAN+rVV10", "program": "dft", "energy_above_hull_meV_per_atom": 167, "magnetic_order": "none"}, "notes_on_the_results": {"notes": ["Without the coupling, neither edge is a threefold level that lies clear of the other bands, so no split-off energy is given.", "The remaining notes are on the crystal's structure and ground state.", "The crystal's relaxation began in space group P2_1/c with 40 atoms in the primitive cell, and ended within 0.03 Å of a smaller cell in that group."]}, "run_times": {"this_property": ["r²SCAN single point (20 atoms, 36 k-points): 10 s on 4 vCPUs (Intel Xeon).", "r²SCAN single point (20 atoms, 140 k-points): 10 s on 16 vCPUs (Intel Xeon).", "r²SCAN single point with band energies, 3 runs (20 atoms, 36 k-points): from 3 s (bands at 32 k-points) to 8 s (bands at 85 k-points) on 16 vCPUs, summing to 17 s.", "r²SCAN+SOC single point with band energies (20 atoms, 36 k-points, with a search for the band edges over many further k-points): 7 s on 16 vCPUs (AMD EPYC).", "Together these used 9.7 vCPU-minutes."]}}